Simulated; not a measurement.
{"formula": "V2MoCr2", "space_group": "R-3m", "property": "relaxed structure and formation energy", "method": {"name": "r²SCAN", "program": "dft", "known_error": "On magnetic metals in our tests, it missed measured formation enthalpies by 0.08 eV per atom and volumes by 2% on average. Its competing phases and elements may have used any of our builds. Put on one zero, their energies agreed within 0.13 meV per atom in nine of ten, but about one magnetic run in fifty ended in another state."}, "notes": ["A learned potential took the relaxation's first steps, and DFT finished it. No distortion of lower symmetry was looked for, except any that an order of spins or orbitals brings, so the crystal may be unstable against one.", "The hull is built from a list of measured and predicted phases of these elements, in the same method. Most of those were relaxed by a learned potential and then loosely by DFT, which in a few left the potential's cell as it was.", "In our tests the cohesive energies of 22 transition metals missed by 0.4 eV per atom on average, and a compound carries its elements' errors in proportion.", "The states at the Fermi level are averaged over about 0.1 eV.", "The formation energy is relative to bcc V, bcc Mo and antiferromagnetic bcc Cr.", "Our list of phases has no other structure of this formula, so none was compared.", "r²SCAN puts the magnetic metals Cr, Fe and Co too low in energy beside many of their compounds, so one that has been made can seem unstable, most of all where that element is among its competing phases. In our tests, the formation energies of CoSb, Co₂P, Zr₂Co, HfCo₂, FeGe, FeSi and Cr₃Si lay about 0.1 to 0.2 eV per atom above measured ones, but those of Pt's alloys with Cr or Fe (CrPt₃, FePt, FePt₃ and Fe₃Pt) lay about as far below."], "caution": "Some of these results are doubtful; see the notes after them.", "values": {"formation_energy_eV_per_atom": 0.04, "energy_above_hull_meV_per_atom": 103, "cohesive_energy_eV_per_atom": 4.35, "band_gap_eV": 0.0, "states_at_fermi_level_per_eV_per_atom": 0.57, "unenhanced_sommerfeld_coefficient_mJ_per_K2_per_mol_of_atoms": 1.35, "density_g_per_cm3": 7.75, "volume_Å3_per_atom": 12.94, "magnetic_order": "antiferromagnetic", "kind_of_order_is_decided_in_this_method": false, "net_moment_μB_per_formula_unit": 0.0, "dimensions_of_bonding": 3, "is_polar": false, "nearest_neighbours_Å": {"Cr–Cr": 2.47, "V–Cr": 2.54, "V–Mo": 2.58}, "neighbours": {"V": "7 Cr (3 at 2.54, 1 at 2.55 and 3 at 2.95 Å), 4 Mo (1 at 2.58 and 3 at 2.94 Å) and 3 V at 2.59 Å", "Mo": "8 V (2 at 2.58 and 6 at 2.94 Å) and 6 Cr at 2.58 Å", "Cr": "4 Cr (1 at 2.47 and 3 at 3.00 Å), 7 V (3 at 2.54, 1 at 2.55 and 3 at 2.95 Å) and 3 Mo at 2.58 Å"}, "lowest_mixture_of_other_formulas": [{"formula": "V3Mo2", "space_group": "R-3m", "share_of_atoms": 0.48, "formation_energy_eV_per_atom": -0.121, "structure_is_by_analogy": true}, {"formula": "Cr", "share_of_atoms": 0.4}, {"formula": "V14Mo", "space_group": "P-1", "share_of_atoms": 0.12, "formation_energy_eV_per_atom": -0.04, "structure_is_from": "our own calculations"}], "energy_above_that_mixture_meV_per_atom": 103}, "structure": {"cell": {"a": 4.197, "c": 12.72}, "sites": [["V", "6c", 0, 0, 0.2027], ["Mo", "3a", 0, 0, 0], ["Cr", "6c", 0, 0, 0.4031]], "relaxed_in": "r²SCAN", "before_relaxation": {"source": "a calculated one from the Alexandria database", "space_group": "R-3m", "cell": {"a": 4.212, "c": 12.821}, "sites": [["V", "6c", 0, 0, 0.2025], ["Mo", "3a", 0, 0, 0], ["Cr", "6c", 0, 0, 0.4031]]}}, "notes_on_the_results": {"notes": ["The magnetic order is undecided, since the lowest states are too close to rank with confidence. DFT often gives a metal weak moments that the real one lacks, so this one's may not be real."]}, "run_times": {"relaxation_and_ground_state": ["The learned potential PET-OMat, first guess at the structure, which DFT may not use (5 atoms): 12 s on 4 vCPUs (AMD EPYC).", "r²SCAN single point, 13 runs: from 7 s (5 atoms, 196 k-points, spin-polarised) to 22 s (10 atoms, 256 k-points, spin-polarised, light settings) on 4 vCPUs (AMD EPYC), summing to 2.6 min.", "r²SCAN single point, 7 runs (10 atoms, spin-polarised): from 11 s (800 k-points) to 20 s (256 k-points, light settings) on 16 vCPUs (AMD EPYC), summing to 1.7 min.", "r²SCAN relaxation, 2 runs (5 atoms, 675 k-points, 6 steps): 11 to 14 s each on 4 vCPUs (AMD EPYC).", "r²SCAN relaxation, 5 runs: from 11 s (5 atoms, 1,600 k-points, 6 steps) to 25 s (10 atoms, 338 k-points, spin-polarised, 10 steps) on 16 vCPUs (AMD EPYC), summing to 80 s.", "r²SCAN single point, 2 runs (5 atoms, spin-polarised, light settings): 20 s (448 k-points) and 34 s (8×8×8 k-mesh) on 4 vCPUs (AMD EPYC).", "r²SCAN single point with band energies (10 atoms, 800 k-points, bands at 208 k-points, spin-polarised): 19 s on 16 vCPUs (AMD EPYC).", "Together these used 70 vCPU-minutes."]}}